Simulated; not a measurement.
{"formula": "Ba2Ag2ZnO2Se2", "space_group": "I4/mmm", "property": "point defect", "of": {"defect": "O vacancy"}, "method": {"name": "r²SCAN supercell at one k-point, searched from several starting structures in PBEsol, corrected for its size, and set against HSE06's band edges", "program": "VASP 6.6.1, with our DFT code for the band edges and the permittivity, and pydefect 0.10.1 for the correction", "known_error": "Seven anion vacancies' levels were 0.6 eV from measured ones on average; formation energies were 0.5 eV off for Schottky and Frenkel pairs, nearly all in halides, and a like calculation of neutral oxygen vacancies was 0.8 eV off."}, "notes": ["Charges from +2 to 0 were calculated, in a supercell of 81 atoms whose images lie 12.7 Å apart. There, at one mean-value k-point, away from Γ, VASP relaxed six defect structures with PBEsol, and then, with r²SCAN, the best at each charge that the defect held. A relaxation stops, often at its first step in the second functional, once it is predicted to gain under 4 meV more in the first or 8 meV in the second, and that gain is counted. One that runs out of steps may have up to 50 meV left. The size correction (after Kumagai and Oba) uses a static permittivity of 18 to 24 by axis.", "The remaining notes are on the crystal's structure and ground state.", "r²SCAN puts Cu's and Ag's filled d levels too high, so such a compound's gap is typically 0.6 to 1.1 eV too narrow, and can close."], "caution": "Some of these results are doubtful; see the notes after them.", "values": {"stable_charges": null, "transition_levels": null, "formation_energy_with_fermi_level_at_valence_band_top_eV": null, "formation_energy_with_fermi_level_in_mid_gap_eV": null}, "structure": {"cell": {"a": 4.226, "c": 20.275}, "sites": [["Ag", "4d", 0, 0.5, 0.25], ["Ba", "4e", 0, 0, 0.4134], ["Zn", "2a", 0, 0, 0], ["O", "4c", 0, 0.5, 0], ["Se", "4e", 0, 0, 0.1621]], "relaxed_in": "r²SCAN", "starting_structure": "a calculated one from the Open Quantum Materials Database"}, "ground_state": {"method": "r²SCAN", "program": "our DFT code", "energy_above_hull_meV_per_atom": 42, "magnetic_order": "none"}, "notes_on_the_results": {"notes": ["The band edges are HSE06's, by our DFT code, 1.4 eV apart. Aligned by the mean electrostatic potential, HSE06's valence-band top lies 0.41 eV below r²SCAN's, and its conduction-band bottom 0.17 eV above r²SCAN's, whose gap is 0.84 eV with the supercell's settings. Unless it is said below, a deep level stays put while those edges move, so its depth changes by that edge's shift.", "The defect's levels aren't settled, since the perfect crystal itself gains by the distortion that the defect sets off.", "What follows is what came out all the same, and none of it is settled. Started from the distortion around one of the defect's states, the perfect supercell falls by 0.19 eV in PBEsol, and each state's energy may hold a gain of that kind. As the Fermi level rises through the gap, the defect's charge goes from +2 to +1, then 0. (+2/+1) is shallow: no deeper state of its electron was found, and a hydrogen-like model with a calculated band mass of 0.17 free-electron masses binds it by roughly 0.024 eV. (+1/0) is shallow: no deeper state of its electron was found, and a hydrogen-like model with a calculated band mass of 0.17 free-electron masses binds it by under 0.01 eV.", "At a charge of +2, its 2 nearest Zn (at first 2.11 Å away) move about 0.25 Å outwards.", "Formation energy, not settled: 0.10 eV with the Fermi level in mid-gap (−1.33 eV at the valence-band top and 1.50 eV at the conduction-band bottom), under the conditions of growth that favour the defect most, with a chemical potential, counted from the element at 0 K, of −1.85 eV for O, in equilibrium with solid BaSe from the Materials Project and solid BaSeO₃ from the Materials Project. Where the energy is below zero, the defect would form until it had moved the Fermi level. These energies put the crystal 42 meV per atom above its competing phases of other formulas, so it is taken as level with them, which narrows the chemical potentials' range or fixes them.", "No run was made at a negative charge, since the search stops where PBEsol shows no level of the defect's own for more electrons, so such a state isn't ruled out.", "The remaining notes are on the crystal's structure and ground state.", "Another structure of this formula, one from the Materials Project in space group Cmce, lies 21 meV per atom below the crystal."]}, "run_times": {"this_property": ["Our DFT code, r²SCAN single point (9 atoms, 64 k-points): 6 s on 4 vCPUs (Intel Xeon).", "Our DFT code, HSE06 single point with band energies (9 atoms, 147 k-points, bands at 2 k-points): 2.2 min on 16 vCPUs (Intel Xeon).", "Our DFT code, r²SCAN single point with band energies (9 atoms, 147 k-points, bands at 4 k-points): 14 s on 4 vCPUs (Intel Xeon).", "Our DFT code, r²SCAN DFPT Γ-point phonons, permittivity and Born charges with their ground state (9 atoms, 128 k-points, 576-point k-mesh for the density and further k-points of its own for the field's response): 2.1 min on 16 vCPUs (Intel Xeon).", "pydefect, finite-size charge corrections, 4 runs: 2 to 3 s each on 4 vCPUs (AMD EPYC), summing to 11 s.", "Its runs, timed or not, include those on the perfect crystal, and any on an element, but not those behind its hull of competing phases."]}}